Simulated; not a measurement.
{"formula": "Ag2Au9Ge", "space_group": "P4/mmm", "property": "relaxed structure and formation energy", "method": {"name": "r²SCAN", "program": "dft", "known_error": "On alloys and other crystals with few anions or none in our tests, it missed measured formation enthalpies by 0.05 eV per atom and volumes by 1.5% on average. Its competing phases and elements may have used any of our builds. Put on one zero, their energies agreed within 0.13 meV per atom in nine of ten, but about one magnetic run in fifty ended in another state."}, "notes": ["A learned potential took the relaxation's first steps, and DFT finished it. No distortion of lower symmetry was looked for, except any that an order of spins or orbitals brings, so the crystal may be unstable against one.", "The values with spin–orbit coupling rest on a further run, with no atom moved. All the others leave it out.", "The hull is built from a list of measured and predicted phases of these elements, in the same method. Most of those were relaxed by a learned potential and then loosely by DFT, which in a few left the potential's cell as it was.", "In our tests the cohesive energies of 22 transition metals missed by 0.4 eV per atom on average, and a compound carries its elements' errors in proportion.", "The states at the Fermi level are averaged over about 0.1 eV.", "A label such as Au1 counts that element's sites, in the structure's order.", "The formation energy is relative to fcc Ag, fcc Au and diamond Ge.", "Our list of phases has no other structure of this formula, so none was compared."], "structure": {"cell": {"a": 4.108, "c": 12.491}, "sites": [["Ag", "2g", 0, 0, 0.3344], ["Au", "1c", 0.5, 0.5, 0], ["Au", "2e", 0, 0.5, 0.5], ["Au", "2h", 0.5, 0.5, 0.3347], ["Au", "4i", 0, 0.5, 0.1682], ["Ge", "1a", 0, 0, 0]], "relaxed_in": "r²SCAN", "before_relaxation": {"source": "a calculated one from the Alexandria database", "space_group": "P4/mmm", "cell": {"a": 4.181, "c": 12.462}, "sites": [["Ag", "2g", 0, 0, 0.3343], ["Au", "1c", 0.5, 0.5, 0], ["Au", "2e", 0, 0.5, 0.5], ["Au", "2h", 0.5, 0.5, 0.3345], ["Au", "4i", 0, 0.5, 0.168], ["Ge", "1a", 0, 0, 0]]}}, "values": {"formation_energy_eV_per_atom": 0.02, "energy_above_hull_meV_per_atom": 60, "cohesive_energy_eV_per_atom": 3.35, "band_gap_eV": 0.0, "states_at_fermi_level_per_eV_per_atom": 0.34, "unenhanced_sommerfeld_coefficient_mJ_per_K2_per_mol_of_atoms": 0.81, "density_g_per_cm3": 16.24, "volume_Å3_per_atom": 17.57, "magnetic_order": "none", "formation_energy_with_spin_orbit_eV_per_atom": 0.023, "band_gap_with_spin_orbit_eV": 0.0, "states_at_fermi_level_with_spin_orbit_per_eV_per_atom": 0.37, "dimensions_of_bonding": 3, "is_polar": false, "nearest_neighbours_Å": {"Ag–Au": 2.9, "Au–Au": 2.9, "Au–Ge": 2.9}, "neighbours": {"Ag": "12 Au (4 at 2.90, 4 at 2.91 and 4 at 2.92 Å) [cuboctahedron]", "Au1": "4 Ge at 2.90 Å and 8 Au at 2.94 Å [cuboctahedron]", "Au2": "8 Au (4 at 2.90 and 4 at 2.91 Å) and 4 Ag at 2.91 Å [cuboctahedron]", "Au3": "4 Ag at 2.90 Å and 8 Au (4 at 2.91 and 4 at 2.92 Å) [cuboctahedron]", "Au4": "8 Au (4 at 2.90, 2 at 2.92 and 2 at 2.94 Å), 2 Ag at 2.92 Å and 2 Ge at 2.94 Å [cuboctahedron]", "Ge": "12 Au (4 at 2.90 and 8 at 2.94 Å) [cuboctahedron]"}, "lowest_mixture_of_other_formulas": [{"formula": "AgAu3", "space_group": "Pm-3m", "share_of_atoms": 0.467, "formation_energy_eV_per_atom": -0.06, "structure_is_from": "the Materials Project"}, {"formula": "AgAu8", "space_group": "I4/mmm", "share_of_atoms": 0.45, "formation_energy_eV_per_atom": -0.028, "structure_is_from": "Alexandria"}, {"formula": "Ge", "share_of_atoms": 0.083}], "energy_above_that_mixture_meV_per_atom": 60}, "notes_on_the_results": {"notes": ["No lower state came from starting with parallel spins."]}, "run_times": {"relaxation_and_ground_state": ["The learned potential PET-MAD, first guess at the structure, which DFT may not use (12 atoms): 17 s on 4 vCPUs (AMD EPYC).", "r²SCAN single point, 5 runs (12 atoms): from 10 s (144 k-points, light settings) to 23 s (432 k-points) on 4 vCPUs, summing to 78 s.", "r²SCAN relaxation, 2 runs (12 atoms): 11 s (243 k-points, 7 steps) and 11 s (432 k-points, 4 steps) on 16 vCPUs (AMD EPYC).", "r²SCAN single point with band energies (12 atoms, 196 k-points, bands at 123 k-points): 12 s on 16 vCPUs (AMD EPYC).", "r²SCAN single point with density of states (12 atoms, 147 k-points, 1,176-point k-mesh for the density of states): 12 s on 16 vCPUs (AMD EPYC).", "r²SCAN+SOC single point with density of states (12 atoms, 147 k-points, 1,176-point k-mesh for the density of states): 46 s on 16 vCPUs (AMD EPYC).", "Together these used 31 vCPU-minutes."]}}